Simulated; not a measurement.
{"formula": "Ba5La3Se8", "space_group": "R-3m", "property": "relaxed structure and formation energy", "method": {"name": "r²SCAN+rVV10", "program": "dft"}, "notes": ["A learned potential took the relaxation's first steps, and DFT finished it. No distortion of lower symmetry was looked for, except any that an order of spins or orbitals brings, so the crystal may be unstable against one.", "The hull is built from a list of measured and predicted phases of these elements, in the same method. Most of those were relaxed by a learned potential and then loosely by DFT, which in a few left the potential's cell as it was.", "The states at the Fermi level are averaged over about 0.1 eV.", "A label such as Ba1 counts that element's sites, in the structure's order.", "The formation energy is relative to bcc Ba, double hcp La and trigonal Se.", "Our list of phases has no other structure of this formula, so none was compared."], "values": {"formation_energy_eV_per_atom": -2.317, "energy_above_hull_meV_per_atom": 33, "cohesive_energy_eV_per_atom": 5.16, "band_gap_eV": 0.0, "states_at_fermi_level_per_eV_per_atom": 0.39, "unenhanced_sommerfeld_coefficient_mJ_per_K2_per_mol_of_atoms": 0.92, "density_g_per_cm3": 5.55, "volume_Å3_per_atom": 32.42, "magnetic_order": "none", "dimensions_of_bonding": 3, "is_polar": false, "nearest_neighbours_Å": {"La–Se": 3.08, "Ba–Se": 3.19}, "neighbours": {"Ba1": "6 Se at 3.19 Å [BaSe₆ octahedron, angles 87 to 93°]", "Ba2": "6 Se at 3.19 Å [BaSe₆ octahedron, angles 85 to 95°]", "Ba3": "6 Se (2 at 3.29 and 4 at 3.30 Å) [BaSe₆ octahedron, angles 86 to 94°]", "La": "6 Se (4 at 3.08 and 2 at 3.10 Å) [LaSe₆ octahedron, angles 87 to 93°]", "Se1": "3 La at 3.10 Å and 3 Ba at 3.29 Å", "Se2": "2 La at 3.08 Å and 4 Ba (2 at 3.19 and 2 at 3.30 Å)"}, "lowest_mixture_of_other_formulas": [{"formula": "BaSe", "space_group": "Fm-3m", "share_of_atoms": 0.625, "formation_energy_eV_per_atom": -2.395, "structure_is_from": "the Materials Project"}, {"formula": "LaSe", "space_group": "Fm-3m", "share_of_atoms": 0.375, "formation_energy_eV_per_atom": -2.274, "structure_is_from": "the Materials Project"}], "energy_above_that_mixture_meV_per_atom": 33}, "structure": {"cell": {"a": 8.978, "c": 22.293}, "sites": [["Ba", "3a", 0, 0, 0], ["Ba", "3b", 0, 0, 0.5], ["Ba", "9d", 0.5, 0, 0.5], ["La", "9e", 0.5, 0, 0], ["Se", "6c", 0, 0, 0.2574], ["Se", "18h", 0.1609, 0.8391, 0.589]], "relaxed_in": "r²SCAN+rVV10", "before_relaxation": {"source": "a calculated one from the Alexandria database", "space_group": "R-3m", "cell": {"a": 9.053, "c": 22.474}, "sites": [["Ba", "3a", 0, 0, 0], ["Ba", "3b", 0, 0, 0.5], ["Ba", "9d", 0.5, 0, 0.5], ["La", "9e", 0.5, 0, 0], ["Se", "6c", 0, 0, 0.2582], ["Se", "18h", 0.1603, 0.8397, 0.5897]]}}, "notes_on_the_results": {"notes": ["Through their 6 Se, Ba1 and Ba2 each share edges with 6 Ba and 6 La, and corners with 6 Ba (Ba–Se–Ba 174°). Through its 6 Se, Ba3 shares edges with 8 Ba and 4 La, and corners with 6 La. Through its 6 Se, La shares edges with 8 Ba and 4 La, and corners with 6 Ba.", "The relaxed crystal is itself among the listed phases, one from Alexandria.", "No lower state came from starting with parallel or opposed spins. The first, coarse run had moments, which died in the relaxation."], "on_the_method": {"known_error": "On compounds with a large volume per atom in our tests, it missed measured formation enthalpies by 0.06 eV per atom and volumes by 1.7% on average. Its competing phases and elements may have used any of our builds. Put on one zero, their energies agreed within 0.13 meV per atom in nine of ten, but about one magnetic run in fifty ended in another state."}}, "run_times": {"relaxation_and_ground_state": ["The learned potential PET-MAD, first guess at the structure, which DFT may not use (16 atoms): 18 s on 4 vCPUs (Intel Xeon).", "r²SCAN+rVV10 single point, 2 runs (16 atoms): 27 s (16 k-points, spin-polarised) and 53 s (4×4×4 k-mesh, light settings) on 4 vCPUs (Intel Xeon).", "r²SCAN+rVV10 single point, 7 runs: from 11 s (16 atoms, 4×4×4 k-mesh, spin-polarised, light settings) to 68 s (32 atoms, 32 k-points, spin-polarised, light settings) on 16 vCPUs (Intel Xeon), summing to 3.0 min.", "r²SCAN+rVV10 relaxation, 2 runs (16 atoms, 108 k-points, spin-polarised, 4 steps): 27 to 36 s each on 16 vCPUs (Intel Xeon).", "r²SCAN+rVV10 single point with band energies (16 atoms, 108 k-points, bands at 60 k-points): 48 s on 16 vCPUs (Intel Xeon).", "Together these used 85 vCPU-minutes."]}}